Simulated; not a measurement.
{"material": "amorphous SiO₂/largely crystalline HfO₂ with an oxide layer of 50% Dy and 50% V", "family": "dipole layers between amorphous silica and largely crystalline hafnia", "design": {"dopant": "Dy", "codopant": "V", "share": 50}, "added_cations_1e14_per_cm2": {"Dy": 3.63, "V": 3.63}, "method": "Learned potentials made this structure. NEP89 quenched the two films, and PET-MAD relaxed them, and then, with every mass set to 25 u, melted the middle of the stack at 5000 K, held it at 3200 K for 4.5 ps, cooled it to 1400 K in 9 ps and then to 100 K, and relaxed it. r²SCAN in our DFT code at 500 eV (PAW, Γ point, dipole correction) then relaxed it for up to 12 steps, towards 0.12 eV/Å. Atoms tagged 0 stayed where the potentials put them, and those tagged 2 moved as one body. The undoped stacks' and crystalline oxides' values were calculated beforehand in our DFT code, with the same PAW files. A threshold shift is the vacuum step of a blank, which is the same stack with a layer of HfO₂, less this stack's. The learned potential is poor for open 4f shells, so it melted Y in place of Dy, and only the DFT relaxation tells the two apart. There Dy is trivalent, with its 4f electrons held in the core, so their levels are left out of the gap.", "check_against_measurements": "This method missed its check: for six elements, differences between mean shifts were 0.32 V off, where 0.25 was allowed and predicting no change gives 0.44. That supports a large change's direction, and not its size. The other quantities are unchecked. Measured with Dy alone, in other stacks: about −0.25 V from a 1 nm cap, of which an unknown share reached the interface (Van Elshocht et al., Journal of Vacuum Science and Technology B 27, 209, 2009). No measured shift was compared for V.", "limits": "There is no silicon channel, gate metal or fixed charge, and the layer was put at the interface by hand. The potentials have no explicit long-range electrostatics. PET-MAD's energies favour large dipoles more than r²SCAN's do, so it probably exaggerates differences between layers. The slab's free faces can set its gap. The melt's height is fixed by an assumed volume for each oxide, which the added thickness mostly repeats.", "note": "This is one small glass. Its step scatters from glass to glass by 0.6 to 1.2 V, depending on the layer, so only the mean of many is a prediction. A state's shares are as our DFT code divides it among the atoms, and another division would give other shares.", "caution": "Some of these results are doubtful; see the notes after them.", "zero_of_the_shifts": "The blank only adds HfO₂ to HfO₂, which should shift nothing, yet its vacuum step lies 0.26 ± 0.05 V from that of the stack with no layer, for an unknown cause. So the zero of these shifts is unsure by about that much, and those from the blank were mostly more negative than the measured ones.", "threshold_shift_of_all_cells_V": {"mean": -0.297, "standard_error": 0.083, "cells": 126, "mean_from_the_stack_with_no_layer": -0.037}, "r2SCAN": {"vacuum_step_hafnia_less_silica_eV": -1.114, "slab_gap_eV": 2.231, "highest_filled_state_shares": {"Si": 0.0, "O": 0.95, "Hf": 0.05, "V": 0.0, "Dy": 0.0}, "lowest_empty_state_shares": {"Si": 0.0, "O": 0.25, "Hf": 0.02, "V": 0.72, "Dy": 0.01}, "threshold_shift_V": -0.047, "largest_force_left_eV_per_angstrom": 0.094, "dopants": {"Dy": {"effective_coordination_number": 4.97, "oxygen_bond_angstrom": 2.248, "share_of_its_oxygens_on_Si": 0.29, "share_of_its_oxygens_on_Hf": 0.29}, "V": {"effective_coordination_number": 3.83, "oxygen_bond_angstrom": 1.723, "share_of_its_oxygens_on_Si": 0.12, "share_of_its_oxygens_on_Hf": 0.47}}, "Si_O_Si_bridges": 45, "oxygens_on_one_Si": 6, "O_O_bonds": 0}, "structure_from_the_learned_potentials": {"cell_angstrom": [10.5, 10.5, 30.0], "elements": "Si Si O O Si O Si O Si Si O O O O O O Si O O Si O O Si O O O O O Si O O O O Si O O Si Si O O Si O Si Si O O Si Si O O O O O O Si O O O O O O O Si O O Si O Si Si O O Si O O O O O O Hf O Hf O O O Hf O O O O O O O Hf O O Hf O O O Hf O Hf Hf Hf Hf O Hf O Hf Hf O Hf O O O O O Hf O O Hf Hf O O Hf Hf O O O O O O O O O Hf Hf O O O Hf O Hf Hf O O O V Dy O O O Dy V Dy O O Dy O O O O O O O V V O", "tags": "010100001110000111011110010011111110011000011100010101100011100111101110222111122111211111221222111121221221211221212112212121111211122211211112111111111111111111111111", "positions_angstrom": [[4.026, 0.804, 6.236], [9.13, 4.019, 10.713], [7.85, 9.579, 5.39], [7.195, 6.211, 13.261], [6.425, 9.243, 6.148], [7.815, 1.216, 8.604], [9.622, 6.257, 6.066], [5.628, 2.714, 8.884], [4.706, 7.966, 10.649], [2.931, 2.468, 10.902], [1.415, 5.489, 11.779], [0.784, 2.546, 5.546], [5.471, 4.987, 5.597], [0.204, 5.222, 5.365], [9.85, 6.064, 7.684], [5.312, 7.644, 9.19], [7.064, 2.328, 9.543], [1.778, 9.825, 9.508], [6.724, 6.075, 7.658], [6.381, 6.42, 9.18], [10.393, 4.35, 9.773], [3.611, 3.782, 10.289], [1.802, 4.416, 12.899], [9.876, 7.841, 5.719], [8.093, 5.905, 5.556], [4.544, 9.953, 13.38], [2.8, 4.302, 5.485], [1.184, 4.244, 7.558], [7.906, 6.599, 11.811], [6.85, 1.875, 11.102], [1.544, 6.273, 9.243], [2.154, 1.816, 9.629], [7.619, 6.666, 10.174], [4.725, 4.028, 9.164], [5.614, 5.163, 9.833], [3.598, 0.368, 7.77], [8.024, 10.09, 8.514], [1.906, 6.639, 10.779], [5.845, 7.742, 11.745], [4.524, 2.376, 6.08], [1.084, 0.961, 5.849], [5.212, 10.276, 5.764], [9.383, 9.387, 5.96], [8.771, 9.555, 11.488], [8.887, 5.253, 11.738], [3.981, 1.424, 11.546], [1.238, 4.073, 5.946], [2.177, 0.593, 8.559], [4.113, 4.438, 7.737], [9.243, 2.665, 11.646], [6.049, 7.687, 5.75], [3.466, 6.958, 10.947], [2.629, 0.649, 5.368], [8.093, 9.555, 10.021], [7.969, 1.836, 12.307], [6.734, 9.429, 7.75], [9.28, 9.691, 7.565], [1.032, 0.646, 7.436], [7.962, 3.678, 9.623], [2.068, 2.991, 12.164], [1.068, 7.95, 11.183], [10.432, 10.447, 5.267], [4.257, 4.004, 6.18], [8.17, 0.199, 12.504], [8.661, 8.055, 12.078], [1.233, 9.526, 10.992], [10.281, 10.118, 11.316], [0.467, 5.274, 8.578], [3.831, 10.392, 12.039], [7.653, 2.458, 13.778], [4.208, 9.501, 10.734], [6.55, 6.152, 6.063], [5.428, 9.81, 23.921], [7.893, 8.391, 22.578], [2.878, 9.934, 24.034], [1.289, 6.589, 20.251], [1.334, 3.038, 20.283], [0.146, 1.221, 21.996], [2.491, 3.168, 18.335], [10.401, 9.962, 24.077], [9.729, 1.388, 23.724], [2.27, 6.378, 16.415], [0.124, 8.267, 22.008], [1.301, 4.8, 18.442], [9.496, 4.725, 23.591], [9.39, 3.539, 15.869], [4.243, 2.624, 17.038], [9.27, 10.11, 20.032], [3.901, 4.863, 18.058], [0.178, 4.821, 21.97], [2.989, 6.592, 23.962], [7.917, 4.539, 22.407], [5.268, 1.448, 20.018], [0.493, 3.05, 23.871], [8.362, 6.417, 24.052], [6.649, 9.996, 22.351], [9.07, 1.409, 18.115], [4.067, 10.35, 19.517], [5.328, 4.951, 21.982], [2.525, 6.574, 18.481], [5.457, 1.335, 22.115], [5.018, 8.406, 19.733], [4.132, 8.274, 23.472], [1.822, 3.046, 22.345], [7.784, 10.09, 18.65], [2.645, 8.301, 22.058], [1.534, 9.997, 22.428], [10.175, 8.681, 15.603], [4.184, 1.088, 23.725], [0.025, 1.314, 19.802], [9.264, 6.618, 20.122], [9.554, 8.066, 23.629], [0.302, 6.477, 23.933], [5.295, 8.369, 21.807], [2.723, 4.839, 22.117], [5.374, 4.685, 15.462], [5.71, 1.778, 24.733], [5.137, 4.865, 19.943], [1.552, 1.318, 18.416], [8.58, 2.997, 24.433], [6.858, 6.366, 22.534], [10.389, 4.792, 19.894], [7.968, 0.907, 23.003], [8.047, 6.64, 16.392], [4.252, 4.975, 23.626], [7.831, 6.578, 18.633], [9.322, 2.968, 20.134], [6.506, 10.117, 20.367], [3.712, 8.246, 18.176], [3.408, 3.052, 23.796], [1.286, 9.988, 20.288], [4.005, 6.572, 19.982], [8.912, 4.803, 18.445], [5.481, 6.804, 23.909], [2.662, 1.183, 22.204], [1.616, 6.501, 22.364], [7.82, 3.072, 18.716], [2.033, 7.776, 14.092], [5.94, 4.33, 24.413], [6.545, 8.324, 18.495], [2.441, 9.885, 18.255], [6.549, 1.281, 18.486], [10.407, 8.32, 19.822], [6.77, 2.844, 23.493], [0.003, 1.322, 14.94], [0.535, 4.047, 13.857], [6.367, 4.882, 18.277], [8.6, 8.38, 16.037], [5.833, 8.214, 13.788], [3.967, 2.994, 19.825], [1.199, 8.254, 18.296], [7.795, 8.586, 14.608], [1.375, 9.796, 14.657], [0.377, 3.001, 15.258], [7.596, 4.829, 14.952], [9.006, 8.301, 18.206], [6.633, 6.419, 20.368], [8.29, 1.487, 15.761], [7.859, 9.997, 16.596], [2.921, 5.062, 13.869], [2.444, 10.156, 16.343], [2.162, 10.158, 12.223], [1.63, 3.138, 16.332], [4.474, 7.166, 15.047], [6.996, 3.15, 16.649], [5.277, 3.95, 16.934], [2.913, 6.582, 14.874], [6.504, 3.163, 20.241]]}, "structure_after_r2SCAN": {"cell_angstrom": [10.5, 10.5, 30.0], "elements": "Si Si O O Si O Si O Si Si O O O O O O Si O O Si O O Si O O O O O Si O O O O Si O O Si Si O O Si O Si Si O O Si Si O O O O O O Si O O O O O O O Si O O Si O Si Si O O Si O O O O O O Hf O Hf O O O Hf O O O O O O O Hf O O Hf O O O Hf O Hf Hf Hf Hf O Hf O Hf Hf O Hf O O O O O Hf O O Hf Hf O O Hf Hf O O O O O O O O O Hf Hf O O O Hf O Hf Hf O O O V Dy O O O Dy V Dy O O Dy O O O O O O O V V O", "tags": "010100001110000111011110010011111110011000011100010101100011100111101110222111122111211111221222111121221221211221212112212121111211122211211112111111111111111111111111", "positions_angstrom": [[4.026, 0.804, 6.236], [9.15, 3.974, 10.68], [7.85, 9.579, 5.39], [7.167, 6.181, 13.155], [6.425, 9.243, 6.148], [7.815, 1.216, 8.604], [9.622, 6.257, 6.066], [5.628, 2.714, 8.884], [4.709, 8.024, 10.6], [2.933, 2.477, 10.873], [1.425, 5.503, 11.72], [0.784, 2.546, 5.546], [5.471, 4.987, 5.597], [0.204, 5.222, 5.365], [9.85, 6.064, 7.684], [5.327, 7.652, 9.161], [7.062, 2.326, 9.526], [1.768, 9.819, 9.489], [6.724, 6.075, 7.658], [6.381, 6.42, 9.177], [10.411, 4.326, 9.757], [3.599, 3.798, 10.268], [1.768, 4.4, 12.816], [9.876, 7.841, 5.719], [8.093, 5.905, 5.556], [4.599, 9.97, 13.311], [2.8, 4.302, 5.485], [1.184, 4.244, 7.558], [7.969, 6.559, 11.772], [6.849, 1.843, 11.072], [1.536, 6.292, 9.216], [2.154, 1.815, 9.614], [7.632, 6.649, 10.159], [4.732, 4.034, 9.159], [5.609, 5.172, 9.838], [3.598, 0.368, 7.77], [8.024, 10.09, 8.514], [1.911, 6.671, 10.743], [5.827, 7.827, 11.71], [4.524, 2.376, 6.08], [1.084, 0.961, 5.849], [5.212, 10.276, 5.764], [9.383, 9.387, 5.96], [8.796, 9.527, 11.479], [8.922, 5.198, 11.72], [3.998, 1.466, 11.534], [1.238, 4.073, 5.946], [2.177, 0.593, 8.559], [4.113, 4.438, 7.737], [9.271, 2.595, 11.57], [6.049, 7.687, 5.75], [3.459, 7.029, 10.897], [2.629, 0.649, 5.368], [8.118, 9.551, 10.017], [7.988, 1.798, 12.242], [6.734, 9.429, 7.75], [9.28, 9.691, 7.565], [1.032, 0.646, 7.436], [7.959, 3.675, 9.61], [2.009, 2.969, 12.096], [1.049, 7.96, 11.164], [10.432, 10.447, 5.267], [4.257, 4.004, 6.18], [8.173, 0.167, 12.498], [8.742, 8.008, 12.019], [1.239, 9.53, 10.974], [10.299, 10.128, 11.346], [0.467, 5.274, 8.578], [3.876, 10.42, 11.983], [7.668, 2.471, 13.681], [4.232, 9.57, 10.645], [6.55, 6.152, 6.063], [5.39, 9.672, 23.682], [7.855, 8.253, 22.339], [2.84, 9.796, 23.795], [1.254, 6.452, 20.016], [1.307, 2.908, 20.042], [0.109, 1.09, 21.757], [2.476, 3.032, 18.122], [10.363, 9.824, 23.838], [9.691, 1.249, 23.485], [2.204, 6.283, 16.214], [0.087, 8.124, 21.771], [1.286, 4.665, 18.216], [9.458, 4.587, 23.352], [9.406, 3.423, 15.762], [4.255, 2.463, 16.849], [9.249, 9.976, 19.8], [3.884, 4.721, 17.817], [0.14, 4.685, 21.732], [2.951, 6.453, 23.723], [7.879, 4.401, 22.168], [5.249, 1.314, 19.782], [0.455, 2.912, 23.632], [8.324, 6.279, 23.813], [6.611, 9.857, 22.112], [9.062, 1.278, 17.881], [4.052, 10.221, 19.286], [5.298, 4.806, 21.742], [2.499, 6.446, 18.264], [5.419, 1.197, 21.876], [5.008, 8.259, 19.494], [4.094, 8.136, 23.233], [1.784, 2.908, 22.106], [7.763, 9.946, 18.432], [2.607, 8.162, 21.819], [1.496, 9.859, 22.189], [10.221, 8.538, 15.427], [4.146, 0.949, 23.486], [0.001, 1.178, 19.563], [9.234, 6.49, 19.9], [9.516, 7.928, 23.39], [0.264, 6.339, 23.694], [5.258, 8.234, 21.569], [2.685, 4.701, 21.878], [5.374, 4.504, 15.227], [5.672, 1.64, 24.494], [5.1, 4.724, 19.71], [1.535, 1.186, 18.19], [8.542, 2.859, 24.194], [6.82, 6.228, 22.295], [10.367, 4.658, 19.663], [7.93, 0.769, 22.764], [8.058, 6.503, 16.187], [4.214, 4.836, 23.387], [7.816, 6.441, 18.409], [9.3, 2.825, 19.912], [6.476, 9.969, 20.126], [3.695, 8.108, 17.955], [3.371, 2.913, 23.556], [1.26, 9.856, 20.054], [3.978, 6.428, 19.752], [8.886, 4.667, 18.236], [5.443, 6.665, 23.669], [2.624, 1.044, 21.964], [1.578, 6.363, 22.124], [7.802, 2.936, 18.508], [2.162, 7.731, 13.911], [5.903, 4.192, 24.174], [6.525, 8.184, 18.244], [2.431, 9.751, 18.051], [6.546, 1.138, 18.262], [10.387, 8.184, 19.592], [6.732, 2.706, 23.254], [-0.025, 1.237, 14.744], [0.48, 4.054, 13.752], [6.342, 4.743, 18.042], [8.639, 8.233, 15.855], [5.811, 8.193, 13.758], [3.941, 2.858, 19.613], [1.184, 8.127, 18.074], [7.846, 8.468, 14.428], [1.357, 9.712, 14.472], [0.362, 2.915, 15.088], [7.586, 4.684, 14.749], [8.993, 8.164, 17.978], [6.593, 6.293, 20.124], [8.315, 1.353, 15.599], [7.872, 9.861, 16.388], [2.939, 4.977, 13.76], [2.446, 10.04, 16.143], [2.208, 10.158, 12.17], [1.655, 3.015, 16.114], [4.532, 7.013, 14.994], [6.992, 3.004, 16.453], [5.276, 3.796, 16.713], [2.956, 6.502, 14.733], [6.479, 3.025, 20.014]]}, "notes_on_the_results": {"known_limit": "Where our DFT code holds a lanthanide's 4f shell in the core, it uses pslibrary's PAW files with an added f projector. That projector was set by agreement with VASP, so a repeat in VASP isn't wholly independent. "}, "run_times": ["melt and quench of 2 cells with the learned potential PET-MAD, 64 runs (168 atoms): 2,543 to 5,725 s each on 4 vCPUs (AMD EPYC, Intel Xeon).", "r²SCAN relaxation in our DFT code, 128 runs (168 atoms): 115 to 1,198 s each on 16 vCPUs (AMD EPYC, Intel Xeon).", "HSE06 single point in our DFT code, 4 runs (168 atoms): 693 to 1,513 s each on 16 vCPUs (AMD EPYC, Intel Xeon)."]}